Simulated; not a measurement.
{"property": "migration barrier of a dopant or an impurity", "host": "Si2N2O", "host_structure": "orthorhombic", "guest": "Cr", "defect": "interstitial Cr", "charge": 1, "unpaired_electrons": 5, "choice_of_charge": "A rough first look in r²SCAN tried the charges +3, +2, +1 and 0. This one was taken as the lowest of those over part of the gap. It needn't be the stable one at a given Fermi level.", "definition": "The highest point of the lowest path that was found on which the guest can travel without end in at least one direction, counted from the defect's lowest form (a form is a relaxed local minimum), at a fixed charge and spin. As for diffusion in equilibrium, the path needn't pass through that form, though a guest that starts there has to get out of it first. The guest may take a host atom's site while that atom stays beside it (within 3.3 Å for the lowest form, unless the path has a lower one, and about 4.7 Å on the way, or 0.3 Å more in the larger cell). It leaves out the energy to form the defect, and any trapping at others.", "method": "Plane-wave PAW DFT in our DFT code, on the host's r²SCAN lattice, with the supercell fixed and all atoms free. Forms were relaxed from many starts and joined by climbing-image elastic bands, in r²SCAN at 420 eV, in 80 sites with one mean-value k-point. The search then went on from its low forms and hops in 240 sites with the Γ point. In all it took 101 relaxations and 51 bands in r²SCAN. r²SCAN's barrier is from single points on the deciding structures, at 520 eV with one mean-value k-point. HSE06's adds to each of those the change from r²SCAN to HSE06 in the 80-site cell, where both relaxed the forms and the bands. HSE06 had no search of its own. The number of unpaired electrons was held, and a path on which it changes could be lower. A charged cell has a uniform background, and no correction, which would nearly cancel in a barrier. There is no zero-point, thermal, spin–orbit or added dispersion term.", "known_errors": "Against measured barriers of interstitials, r²SCAN missed 13 in covalent semiconductors, mostly silicon, by 0.11 eV on average (at worst 0.75 too low); 5 of H, Li and He in TiO₂, SnO₂ and In₂O₃ by 0.42 eV on average (at worst 1.15 too low); and 10 loosely measured ones, most in nitrides, by 0.43 eV on average (at worst 1.15 too low). HSE06 did about as well. None was of a halogen or in HfO₂, ZrO₂ or Al₂O₃, and a measured barrier can include trapping or be along a harder direction. The search can miss a lower form or path. A second one, with other random starts and twice the effort, moved 3 of 97 barriers by over 0.1 eV. VASP, on the same structures, came within 0.02 eV of 18 r²SCAN barriers of closed-shell defects in hosts with a gap, on average, and 0.11 at worst.", "migration_barrier_eV": {"r2SCAN": 0.32, "HSE06": 0.34}, "r2SCAN_barrier_is_for_travel": "along [0 0 1]", "directions": {"about": "These are r²SCAN's as relaxed, and those by extent count from form A. Directions and planes are in the conventional cell, and stand for their equivalents, which together may span more dimensions than one path does. All but the lowest had a lighter search, and so are upper bounds.", "r2SCAN_barriers_by_extent_of_travel_eV": {"along [0 0 1]": 0.32}}, "path": {"about": "Structures and energies here are r²SCAN's as relaxed, before the final single points, and energies count from form A. A letter stands for all of a form's copies by symmetry, and a hop may be taken either way. Up to five of the lowest forms are listed, with those on the path. Other atoms than those named may lie well off their sites.", "forms": {"A": {"r2SCAN_energy_eV": 0.0, "is": "Cr between the sites. Nearest to the guest are 2 O at 2.22 to 2.38 Å, 2 N at 2.41 Å and 1 O at 2.76 Å."}, "B": {"r2SCAN_energy_eV": 2.66, "is": "Cr between the sites. Nearest to the guest are 2 N at 2.03 to 2.14 Å, 1 O at 2.09 Å and 1 O at 2.53 Å."}, "C": {"r2SCAN_energy_eV": 2.96, "is": "Cr between the sites. Nearest to the guest are 1 O at 1.87 Å, 2 N at 2.16 to 2.19 Å and 1 O at 2.29 Å."}, "D": {"r2SCAN_energy_eV": 5.5, "is": "Cr 0.5 Å from a site of Si, with a displaced Si atom 2.6 Å from it. Nearest to the guest are 2 N at 1.84 to 1.94 Å and 1 O at 2.01 Å."}}, "hops": [{"hop": 1, "between": ["A", "A"], "largest_moves": "Cr by 2.8 Å", "r2SCAN_energies_along_it_eV": [0.0, 0.16, 0.32, 0.29, 0.24, 0.12, 0.0], "is_the_highest": true}], "a_sequence_of_hops_that_repeats": [1], "at_the_highest_saddle": "Nearest to the guest are 2 O at 2.08 to 2.12 Å."}, "r2SCAN_as_relaxed_by_sites_in_the_supercell_eV": {"80": 0.32, "240": 0.32, "80, for the larger cell's form and saddle": 0.32}, "structures": {"about": "The cells are the host's r²SCAN ones. The atoms are those within 4.5 Å of the guest, in Å from it, as r²SCAN relaxed them. The saddle needn't lie beside the lowest form.", "space_group": "Cmc2_1 (36)", "conventional_cell_ang": [[8.884, 0.0, 0.0], [0.0, 5.501, 0.0], [0.0, 0.0, 4.856]], "supercell_ang": [[8.884, 11.003, 0.0], [8.884, -11.003, 0.0], [8.884, 0.0, -14.568]], "lowest_form": ["Cr 0.00 0.00 0.00", "O 0.00 2.22 -0.15", "O 0.00 -0.90 2.20", "N -1.88 -1.35 -0.66", "N 1.88 -1.36 -0.66", "O 0.00 -0.92 -2.60", "Si 2.90 -0.14 0.09", "Si -2.90 -0.14 0.09", "N 2.50 1.37 -0.68", "N -2.51 1.37 -0.68", "N 2.50 0.00 1.76", "N -2.50 0.00 1.76", "Si 1.60 2.62 0.09", "Si -1.60 2.62 0.09", "Si 1.58 -1.25 -2.37", "Si -1.58 -1.25 -2.37", "Si 1.59 -1.25 2.52", "Si -1.59 -1.25 2.52", "O 0.00 -3.24 -0.17", "Si -1.58 -2.92 0.08", "Si 1.57 -2.92 0.08", "N 1.94 2.75 1.76", "N -1.94 2.75 1.76", "N 1.94 -2.76 1.75", "N -1.94 -2.76 1.75", "N 2.51 0.00 -3.10", "N -2.51 0.00 -3.10", "Si 2.88 1.51 -2.36", "Si -2.88 1.52 -2.36", "Si 2.88 1.52 2.52", "Si -2.88 1.52 2.52", "O 4.45 -0.50 -0.18", "O -4.45 -0.50 -0.18"], "highest_saddle": ["Cr 0.00 0.00 0.00", "O 0.00 1.89 0.87", "O 0.00 -1.42 -1.58", "N 2.46 0.92 0.31", "N -2.46 0.92 0.31", "N 1.94 -1.82 0.31", "N -1.94 -1.82 0.31", "Si 1.63 -1.73 -1.39", "Si -1.63 -1.73 -1.39", "Si 1.62 2.22 1.09", "Si -1.62 2.22 1.09", "Si 2.89 -0.59 1.08", "Si -2.89 -0.59 1.08", "N 2.50 -0.45 -2.13", "N -2.50 -0.45 -2.13", "Si 2.87 1.07 -1.37", "Si -2.87 1.07 -1.37", "O 0.00 -1.34 3.22", "N 1.93 2.31 -2.12", "N -1.93 2.31 -2.12", "N 2.50 -0.44 2.74", "N -2.50 -0.44 2.74", "O 0.00 -3.65 0.81", "Si 1.57 -3.35 1.07", "Si -1.57 -3.35 1.07", "N 1.96 2.32 2.75", "N -1.96 2.32 2.75", "Si 1.57 -1.68 3.50", "Si -1.57 -1.68 3.50", "N 1.95 3.69 0.31", "N -1.95 3.69 0.31", "N 1.96 -3.22 -2.14", "N -1.96 -3.22 -2.14", "Si 1.58 3.83 -1.37", "Si -1.58 3.83 -1.37", "O 0.00 1.82 -4.03", "O 0.00 4.14 -1.59"]}, "warnings_in_any_run_including_those_set_aside": {"cutoff_below_recommended": "The cutoff of 420 eV is below the recommended 500 eV.", "changed_orbitals": "An atom's p, d or f electrons moved to other orbitals or atoms between two SCF runs.", "changed_spin": "The magnetic moment of an atom or the cell changed by 0.3 Bohr magnetons between two SCF runs.", "neb_electronic_states": "The barrier may be based on energies from two different electronic states.", "neb_end_point": "The last end point is at least 2.957 eV higher than another geometry on the same side of the energy maximum, so the barrier from this end point is underestimated."}, "run_times": ["a first look at one charge, with several r²SCAN relaxations side by side, in our DFT code (81 atoms): 370 s on 16 vCPUs (AMD EPYC).", "a stretch of the search, which is many r²SCAN relaxations and elastic bands, in our DFT code, 3 runs (81 to 241 atoms): 4,112 to 6,957 s each on 16 vCPUs (AMD EPYC).", "r²SCAN single point, in our DFT code, 2 runs (81 atoms): 22 to 33 s each on 16 vCPUs (AMD EPYC).", "r²SCAN single point, at the higher cutoff and on the finer mesh, in our DFT code, 2 runs (241 atoms): 85 s each on 16 vCPUs (AMD EPYC).", "relaxations in r²SCAN and then in HSE06, in our DFT code (81 atoms): 129 s on 16 vCPUs (AMD EPYC).", "elastic bands in r²SCAN and then in HSE06, with their ends' relaxations, in our DFT code (81 atoms): 510 s on 16 vCPUs (AMD EPYC).", "HSE06 single point, in our DFT code (81 atoms): 64 s on 16 vCPUs (AMD EPYC)."]}